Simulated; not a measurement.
{"formula": "Ba2Mn2PuN6", "space_group": "R-3m", "property": "magnetic ground state among collinear orders", "method": {"name": "r²SCAN", "program": "dft", "known_error": "On compounds of Ce, Yb and the actinides in our tests, it told rightly whether a magnet has a net moment or is an antiferromagnet in 29 of 41, and gave moments to 30 of 43 that have no magnetic order."}, "notes": ["The moments are spins alone, and a site's is that within a sphere whose radius is about 0.4 of its atom's shortest bond.", "The values with spin–orbit coupling rest on a further run, with no atom moved and the spins started along c. All the others leave it out. A small change in an actinide's spin doesn't show that the coupling matters little.", "A partly filled 5f shell has several states in r²SCAN, and a calculation can end in one that is up to 0.1 eV per atom above the lowest, with another gap and another ranking of the magnetic orders. In our tests, r²SCAN's volumes for metals with moments on plutonium ran from 6% too small to 10% too large.", "The moments on plutonium are the spins alone, without the orbital moment, which opposes the spin and is usually as large or larger. The real moments on plutonium, and their order, may be quite different, and in many such metals they vanish.", "The fillings of the 5f orbitals in these states weren't compared, so some of the difference between them may not be a coupling of the spins.", "Plain r²SCAN's moments in the antiferromagnetic metals that we tested were about right where the measured ones are large, but 1 to 2 μB too high where those are about 2 μB or less. Plain r²SCAN also gives moments, small or large, to many metals that have no magnetic order.", "DFT can miss strong correlation in the 5f bands of plutonium, so the real states at the Fermi level may be quite different."], "caution": "Some of these results are doubtful; see the notes after them.", "values": {"magnetic_order": "antiferromagnetic", "kind_of_order_is_decided_in_this_method": true, "net_moment_μB_per_formula_unit": 0.0, "site_moments_μB": {"Mn": [1.16, -1.16], "Pu": [3.52, -3.52], "N": [0.17, -0.17]}, "with_spin_orbit": {"sizes_of_spin_moments_μB": {"Mn": 1.17, "Pu": 3.31, "N": 0.16}}, "without_it_on_the_same_k_points": {"sizes_of_spin_moments_μB": {"Mn": 1.16, "Pu": 3.52, "N": 0.17}}, "list_of_orders": [{"order": "the ground state's order (spins opposed in all of the Mn–Mn pairs at 2.42 Å and none of the Mn–Pu pairs at 3.83 Å)", "energy_meV_per_magnetic_atom": -21}, {"order": "parallel spins", "energy_meV_per_magnetic_atom": 0}, {"order": "spins opposed in all of the Mn–Mn pairs at 2.42 Å and 1/3 of the Mn–Pu pairs at 3.83 Å (0.9 μB on Mn)", "energy_meV_per_magnetic_atom": 93}, {"order": "Mn opposed to Pu (spins opposed in none of the Mn–Mn pairs at 2.42 Å and all of the Mn–Pu pairs at 3.83 Å) (0.6 μB on Mn)", "energy_meV_per_magnetic_atom": 172}]}, "structure": {"cell": {"a": 5.97, "c": 17.136}, "sites": [["Ba", "6c", 0, 0, 0.2298], ["Mn", "6c", 0, 0, 0.431], ["Pu", "3a", 0, 0, 0], ["N", "18h", 0.1597, 0.8403, 0.5894]], "relaxed_in": "r²SCAN", "starting_structure": "a calculated one from the Alexandria database"}, "ground_state": {"method": "r²SCAN", "program": "dft", "energy_above_hull_meV_per_atom": 67}, "notes_on_the_results": {"notes": ["By their coarse meshes of k-points, the list's energies can be several meV off.", "Spins are opposed in all of the Mn–Mn pairs at 2.36 Å. The spins form (001) layers 1.7 to 2.4 Å apart, three up and three down. The pairs that N bridges at over 140° are Mn–N–Pu at 3.83 Å (156°), all parallel.", "This is the lowest state found from 15 collinear starts. The list's distances and energies, per Mn or Pu atom, are from rougher runs with fewer k-points, on the structure relaxed from parallel spins. With the two compared states relaxed and with the full k-points, this state lies 25 meV per Mn or Pu atom below parallel spins. The list leaves out further states, from +111 up.", "The Mn ions lie on a symmetry axis and, by a rough count from the net moment, may have their d level partly filled, and no run started from a Jahn–Teller distortion that alternates from ion to ion. So r²SCAN could have missed a gap that needs such a distortion, or an order of the orbitals or charges.", "The ground state's bands, in r²SCAN, touch or overlap only slightly, and that functional can close a real gap.", "Spin–orbit coupling takes the ground state's density of states at the Fermi level from 0.12 to 0.17 per eV per atom."]}}